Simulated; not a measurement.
{"formula": "SrCrO4", "space_group": "P2_1/c", "property": "band gap", "method": {"name": "HSE06, without phonons or spin–orbit coupling, but for the values that name the coupling", "program": "dft", "known_error": "We have no test on chromates, and in our tests on 35 oxides of other early transition metals with wide gaps, HSE06 lay 1.0 eV above the measured edge of absorption on average."}, "notes": ["The chromate ion also absorbs light below this gap, by an excitation within the ion, so the gap is no edge of absorption.", "HSE06's band edges were sought on its k-mesh, at points where the ground state's bands lie at or near their edges, and where its own levels pointed to a narrower gap. So a place that symmetry doesn't fix is usually taken from those bands, and is only rough.", "Coordinates of k are in the reciprocal axes of the conventional cell."], "values": {"band_gap_eV": 4.28, "gap_type": "indirect, but nearly direct", "valence_top_at": "zone-boundary point k = (0.5, 0, 0)", "conduction_bottom_at": "near k = (0.25, 0.19, 0.18)", "least_direct_gap_eV": 4.31, "least_direct_gap_at": "near k = (0.5, 0.09, 0)", "band_gap_with_spin_orbit_eV": 4.28}, "measured": ["The measured optical gap is 2.45 eV, taken as an indirect gap, at an unstated temperature, by optical absorption, on a single crystal, taken here to be of the form with space group P2_1/c (Gleissner et al., arXiv:1610.06738, 2016).", "A measured optical gap includes the effect of vibrations, which usually narrow it, by as much as 1 eV in the widest gaps. The exciton's binding lowers it too, and only some calculations include that. It can lie above a calculated one where the gap is indirect or forbidden, or where it is read from a Tauc plot, which depends on the kind of transition that is assumed.", "Measured: band gap 2.44 eV."], "structure": {"cell": {"a": 6.734, "b": 7.392, "c": 8.594, "beta": 126.55}, "sites": [["Sr", "4e", 0.1709, 0.1579, 0.273], ["Cr", "4e", 0.3119, 0.6653, 0.1972], ["O", "4e", 0.1197, 0.6618, 0.6198], ["O", "4e", 0.2005, 0.5047, 0.257], ["O", "4e", 0.3299, 0.6019, 0.0239], ["O", "4e", 0.4072, 0.2204, 0.1217]], "relaxed_in": "r²SCAN", "starting_structure": "a measured one from the Crystallography Open Database"}, "ground_state": {"method": "r²SCAN", "program": "dft", "energy_above_hull_meV_per_atom": 0, "band_gap_eV": 3.12, "magnetic_order": "none"}, "notes_on_the_results": {"notes": ["At their nearest, the two edges' k-points lie 0.28 Å⁻¹ apart.", "Spin–orbit coupling doesn't change the gap in r²SCAN on this structure, and so is taken not to change HSE06's."]}, "run_times": {"this_property": ["HSE06 single point with band energies (24 atoms, 20 k-points, bands at 5 k-points): 86 s on 16 vCPUs (AMD EPYC).", "r²SCAN+SOC single point with band energies (24 atoms, 36 k-points, with a search for the band edges): 26 min on 16 vCPUs (Intel Xeon).", "Together these used 7.4 vCPU-hours.", "Of these, the runs added for a study of the band edges with spin–orbit coupling used 7.0 vCPU-hours."]}}